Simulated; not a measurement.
{"formula": "GeVF4", "space_group": "Pmn2_1", "property": "relaxed structure and formation energy", "method": {"name": "r²SCAN+U (U = 1 eV on V)", "program": "dft", "known_error": "On oxides and halides with a U in our tests, it missed measured formation enthalpies by 0.03 eV per atom and volumes by 1% on average. Its competing phases and elements may have used any of our builds. Put on one zero, their energies agreed within 0.13 meV per atom in nine of ten, but about one magnetic run in fifty ended in another state."}, "notes": ["The hull is built from a list of measured and predicted phases of these elements, in the same method. Most of those were relaxed by a learned potential and then loosely by DFT, which in a few left the potential's cell as it was.", "The energies of the metals with a U, and of O₂, F₂ and Cl₂, each have a shift that is fitted to measured formation enthalpies.", "In our tests on fluorides of Cr and Co, the method favoured the metal's higher valence by about 0.2 eV per metal atom, which bears on the energy above the hull.", "A label such as F1 counts that element's sites, in the structure's order.", "The formation energy is relative to diamond Ge, V's fitted energy and F₂'s fitted energy.", "Our list of phases has no other structure of this formula, so none was compared.", "In our tests on five chlorides and bromides, the gap in r²SCAN with a U was up to 1.5 eV too narrow. We have tested no fluoride, whose gap may be several eV too narrow.", "r²SCAN+U can choose the wrong magnetic order, or give one to a crystal that really has none."], "caution": "Some of these results are doubtful; see the notes after them.", "values": {"formation_energy_eV_per_atom": -2.442, "energy_above_hull_meV_per_atom": 236, "band_gap_eV": 2.12, "gap_is_direct": false, "least_direct_gap_eV": 2.2, "density_g_per_cm3": 4.0, "volume_Å3_per_atom": 13.8, "magnetic_order": "ferromagnetic", "kind_of_order_is_decided_in_this_method": false, "net_moment_μB_per_formula_unit": 3.0, "dimensions_of_bonding": 3, "is_polar": true, "nearest_neighbours_Å": {"V–F": 2.01, "Ge–F": 2.03}, "neighbours": {"Ge": "4 F (1 at 2.03, 2 at 2.06 and 1 at 2.07 Å) [GeF₄, with angles of 72, 88, 89 and 177°]", "V": "6 F at 2.01 to 2.20 Å", "F1": "1 V at 2.01 Å and 1 Ge at 2.03 Å (V–F–Ge 166°)", "F2": "1 V at 2.07 Å and 1 Ge at 2.07 Å (V–F–Ge 134°)", "F3": "1 Ge at 2.06 Å and 2 V at 2.12 and 2.20 Å"}, "shortest_distances_of_other_pairs_Å": {"Ge–V": 3.45, "V–V": 3.87, "Ge–Ge": 3.95}, "lowest_mixture_of_other_formulas": [{"formula": "VF3", "space_group": "R-3c", "share_of_atoms": 0.667, "formation_energy_eV_per_atom": -3.192}, {"formula": "Ge5F12", "space_group": "P2_1/c", "share_of_atoms": 0.236, "formation_energy_eV_per_atom": -2.331, "structure_is_from": "the Materials Project"}, {"formula": "Ge", "share_of_atoms": 0.097}], "energy_above_that_mixture_meV_per_atom": 236}, "structure": {"cell": {"a": 5.488, "b": 5.584, "c": 5.404}, "sites": [["Ge", "2a", 0, 0.0767, 0], ["V", "2a", 0, 0.5339, 0.429], ["F", "2a", 0, 0.2733, 0.6849], ["F", "2a", 0, 0.8921, 0.3324], ["F", "4b", 0.222, 0.3295, 0.1632]], "relaxed_in": "r²SCAN+U (U = 1 eV on V)", "before_relaxation": {"source": "a calculated one from the Alexandria database", "space_group": "Pmn2_1", "cell": {"a": 5.633, "b": 5.787, "c": 5.491}, "sites": [["Ge", "2a", 0, 0.0891, 0], ["V", "2a", 0, 0.5287, 0.4329], ["F", "2a", 0, 0.2579, 0.673], ["F", "2a", 0, 0.8706, 0.3137], ["F", "4b", 0.2245, 0.3372, 0.1691]]}}, "notes_on_the_results": {"notes": ["A learned potential took the relaxation's first steps, and DFT finished it. Its relaxation looked for no distortion of lower symmetry, except any that an order of spins or orbitals brings. A separate calculation of its harmonic phonons, in the same method, gave an imaginary mode. That may mean that the crystal would distort at 0 K, but in a metal or a magnet it can also be only an error of that calculation. These values are for the structure as given.", "Through its 4 F, Ge shares an edge with 1 V, and corners with 4 V. Through its 6 F, V shares an edge with 1 Ge, and corners with 4 Ge and 4 V (V–F–V 127°).", "The magnetic order is undecided, since the lowest states are too close to rank with confidence.", "The gap depends on the order: in r²SCAN+U and on the same k-points, another state, with opposed spins and no net moment, has a gap that is 0.13 eV wider.", "Occupations of the d shells' natural orbitals, out of 1 for each spin, with U = 1 eV on V: V, majority 0.99 × 2, 0.98, 0.11, 0.09 and minority 0.10, 0.07, 0.04, 0.03 × 2.", "The band gap is indirect, from the zone-boundary point k = (0, 0.5, 0) to the zone-boundary point k = (0.5, 0, 0.5). Both edges of the gap belong to the majority spin. The least direct gap within one spin lies at the zone-boundary point k = (0.5, 0, 0.5). Here k is in the reciprocal axes of the conventional cell."]}, "run_times": {"relaxation_and_ground_state": ["The learned potential PET-OMat, first guess at the structure, which DFT may not use (12 atoms): 10 s on 4 vCPUs (Intel Xeon).", "r²SCAN+U single point, 16 runs: from 9 s (12 atoms, 54 k-points, light settings) to 45 s (12 atoms, 256 k-points, spin-polarised) on 4 vCPUs (AMD EPYC), summing to 5.2 min.", "r²SCAN+U single point, 5 runs (spin-polarised): from 9 s (24 atoms, 36 k-points, light settings) to 84 s (48 atoms, 64 k-points) on 16 vCPUs (AMD EPYC), summing to 2.6 min.", "r²SCAN+U relaxation (12 atoms, 54 k-points, spin-polarised, 9 steps): 17 s on 16 vCPUs (AMD EPYC).", "r²SCAN+U single point with band energies, 2 runs (12 atoms, 256 k-points, spin-polarised): 17 s (bands at 23 k-points) and 22 s (bands at 92 k-points) on 16 vCPUs (AMD EPYC).", "Together these used 78 vCPU-minutes."]}}